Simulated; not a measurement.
{"formula": "NaInWF6", "space_group": "P-31c", "property": "effective masses", "method": {"name": "r²SCAN+U without spin–orbit coupling or phonons, as the bare bands' conductivity masses, averaged over each edge's carriers at 300 K", "program": "The DFT code and BoltzTraP2 26.3.1"}, "notes": ["A carrier's mass is the harmonic mean over directions.", "The distance to the next band is the least at one k-point, among the states within 0.1 eV of the edge.", "A density-of-states mass is that of one band with both spins which would hold as many carriers.", "Spin–orbit coupling on its heavy atoms can change the masses markedly.", "The moments are held in their order, which a real crystal may have lost at 300 K. Another order, even of nearly the same energy, can halve or double a heavy mass.", "Values are capped at 50 mₑ. A heavier mass is only rough, and the interpolation's noise can make it far too light.", "These masses can depend strongly on the U, and with the same U two codes differed by a quarter in one of our tests. Real carriers in such a crystal may hop as small polarons, which are left out.", "Coordinates of k are in the reciprocal axes of the conventional cell.", "The remaining notes are on the crystal's structure and ground state.", "The gap in r²SCAN+U may be too narrow, but a U on Mo or W can also open a gap in a crystal that is really a metal.", "The magnetic orders were compared without spin–orbit coupling, which is strong on W, and can change which is lowest.", "r²SCAN+U can choose the wrong magnetic order, or give one to a crystal that really has none."], "caution": "Some of these results are doubtful; see the notes after them.", "structure": {"cell": {"a": 5.741, "c": 11.502}, "sites": [["Na", "2c", "1/3", "2/3", 0.25], ["In", "2b", 0, 0, 0], ["W", "2d", "2/3", "1/3", 0.25], ["F", "12i", 0.043, 0.3908, 0.6514]], "relaxed_in": "r²SCAN+U (U = 3 eV on W)", "starting_structure": "a calculated one from the Alexandria database"}, "values": {"electron_mass_mₑ": 47, "electron_masses_by_direction_mₑ": {"in the ab plane": "over 50", "along c": 28}, "electron_density_of_states_mass_mₑ": 15, "effective_density_of_conduction_states_at_300_K_per_cm3": 1.4e+21, "conduction_bottom_at": "M", "distance_to_the_next_conduction_band_of_its_spin_eV": 0.0, "distance_to_the_conduction_bottom_of_the_other_spin_eV": 0.92, "hole_mass_mₑ": 2.0, "hole_masses_by_direction_mₑ": {"in the ab plane": 2.4, "along c": 1.6}, "hole_density_of_states_mass_mₑ": 1.9, "effective_density_of_valence_states_at_300_K_per_cm3": 6.6e+19, "valence_top_at": "near k = (0.66, −0.33, 0.31)", "distance_to_the_next_valence_band_of_its_spin_eV": 0.18, "distance_to_the_valence_top_of_the_other_spin_eV": 1.12}, "ground_state": {"method": "r²SCAN+U", "program": "dft", "energy_above_hull_meV_per_atom": 131, "magnetic_order": "ferromagnetic", "kind_of_order_is_decided_in_this_method": false}, "notes_on_the_results": {"notes": ["Electrons, whose edge lies at M: 70 mₑ in the ab plane and 27.7 along c, with a harmonic mean of 46.5. Their density-of-states mass, that of one band with both spins which would hold as many carriers as all their valleys do, is 14.8 mₑ. At the edge's own wavevector, the next band of its spin lies 0.07 eV higher. Among the states within 0.1 eV of the edge, that vertical distance falls to zero. The other spin's edge lies about 0.92 eV higher.", "The remaining notes are on the crystal's structure and ground state.", "The lowest calculated mixture of competing phases rests on the fitted energy of W, with which that metal's compounds are usually off by 0.1 eV for each of its atoms, and seldom by over 0.3. Alloys and other metal-rich compounds of W are left out in r²SCAN+U, and one of them might lower the mixture.", "The magnetic order is undecided, since the lowest states are too close to rank with confidence.", "The gap depends on the order: in r²SCAN+U and on the same k-points, another state, with opposed spins and no net moment, has a gap that is 0.19 eV wider."], "on_the_method": {"known_error": "We have no test on magnets or on bands as narrow as its electrons', whose masses depend strongly on the functional and the U, and whose real carriers often hop as small polarons."}}, "run_times": {"this_property": ["r²SCAN+U single point with band energies, 6 runs (18 atoms, 150 k-points, spin-polarised): from 14 s (bands at 1 k-point) to 2.2 min (bands at 320 k-points) on 16 vCPUs (Intel Xeon), summing to 4.8 min.", "BoltzTraP2, band interpolation and Boltzmann transport (18 atoms, 6 bands, 146 irreducible k-points): 7 s on 4 vCPUs (Intel Xeon).", "Together these used 76 vCPU-minutes."]}}